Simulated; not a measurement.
{"fragment": "CH2CHCH", "formula": "C3H4", "covered_by": "Si*, 18 in the cell, or 15.6 a nm²", "face": "NiSi₂(111)", "about": "Part of a network of reactions for the thermal atomic layer deposition of NiSi2 on itself. The slab was cut from the crystal at rev-vdW-DF2's lattice (a = 5.437 Å), and is 10.9 Å thick, with its lowest 50% of atoms held and Si outermost. In rev-vdW-DF2 it had the lowest surface energy of 18 endings of 9 low-index faces that aren't polar, each in its smallest cell, at chemical potentials midway between those of the film's equilibria with its two neighbouring solids. In rev-vdW-DF2's tests of this slab with Cl, CO and an adatom, a finer k-mesh than the energies' moved an energy of adsorption by up to 0.02 eV (2.5%), a wider cell (where the site was the same) by 0.009 eV (1.1%), and more held layers by 0.01 eV (1.2%), where the percentages are of those energies' mean size.", "method": "Plane-wave PAW DFT in our DFT code. rev-vdW-DF2 made the structures and vibrations, from starts that learned potentials proposed, and r²SCAN+rVV10, optB88-vdW and RPBE are single points on those structures. optB88-vdW is close kin to rev-vdW-DF2, so their agreement shows little. RPBE has no dispersion, so it binds large fragments too weakly, to the slab and to each other. A star marks what is adsorbed. Energies are electronic, with no zero-point energy unless they say so. PET-MAD ran with D3 dispersion. The slab is Ni36Si72, with its lowest 54 atoms held, in a cell of 1.15 nm² by 30 Å, with a dipole correction. Its k-mesh is 2×2 shifted for structures and 3×3 shifted for energies, which are extrapolated from a Gaussian smearing of 0.2 eV. Each energy had a search for lower electronic states. rev-vdW-DF2's also tested for a magnet, and the other methods have spin only where it found one. In a bond or a structure the slab's atoms are marked (s) and the layer's (l), and z is from the slab's highest atom under the layer alone. Atoms count as bonded within 1.22 times the sum of their covalent radii plus 0.1 Å, and hollows of different stacking aren't told apart. Wavenumbers are with the slab held still, so by the reduced mass the stretch of a bond to one of its atoms is too low, by up to about half where that atom is much the lighter. The layer is held still too, so the stretch of a heavy atom's bond to one of its light atoms can be several times too low. The layer serves as the surface. Its atoms stay near their places in the lowest arrangement found in which all touch the slab, and none of the slab's moves by over about 1.8 Å. Each energy is taken against that layer alone. Whatever the equation names is added to the whole layer. Whether such a layer would form, or last at a process's temperature, isn't tested here.", "the_layer_alone_in_rev-vdW-DF2": {"copies_by_their_bonds": {"Si to 1 Ni and 3 Si": 9, "Si to 1 Si": 9}, "contacts_of_bonding_length_between_copies": {"Si–Si": 27}}, "known_errors": ["Against 9 binding energies of H, O and small molecules on Ru, Rh and Ir, derived from measurements, the mean absolute error was 0.33 eV (29% of the mean size) in rev-vdW-DF2, 0.49 (43%) in r²SCAN+rVV10, 0.33 (29%) in optB88-vdW and 0.29 (25%) in RPBE. In rev-vdW-DF2, all of them were too strong. RPBE's error is mostly that of NH₃ and two alkanes, which it binds too weakly or not at all. In rev-vdW-DF2, 7 differences between them of over 0.2 eV (0.61 on average) were 25% off, and 100% had the right sign. So rev-vdW-DF2 missed our pass mark (0.2 eV and 25%, with differences under 50% off and 85% right in sign). Trends between faces are barely tested. No measured case had a halogen, a precursor or a large ligand, or was on Mo or a compound.", "That check is of clean faces. Among spectators only two values were checked, water's binding among O on Ru and CO's barrier to burning among O on Rh (with 0.44 of a layer, against the measured 0.5), and the mean absolute error was 0.18 eV (20% of the mean size) in rev-vdW-DF2, 0.33 (37%) in r²SCAN+rVV10, 0.18 (21%) in optB88-vdW and 0.27 (30%) in RPBE. These are too few for a pass.", "A lower arrangement may exist. A fragment that is no step's reactant has seldom had such a start.", "Of 161 random states and tops on covered faces, a search twice as long from another seed found one lower by over 0.1 eV for 29 (18%), by 1.12 eV at most, and only a higher one for 25. It found one for 1 of the 2 that had none.", "In 14 random cases with no spin in the narrower cells, VASP's r²SCAN+rVV10 gave the saddles' heights over their two ends within 0.008 eV of this program's on average (1.0% of their mean size), and 0.04 eV at worst."], "search": "The learned potential PET-MAD relaxed 112 starts, and then 64 changes to the lowest. Another learned potential relaxed the lowest again, with more starts. DFT relaxed 2 of the proposed structures.", "reaction": "3 CH4(g) → CH2CHCH* + 4 H2(g)", "its_energy_eV": {"covered": {"rev-vdW-DF2": 2.49, "r²SCAN+rVV10": 2.74, "optB88-vdW": 2.23, "RPBE": 3.25, "range": "1.02 eV, 38% of their mean size (0.51 eV without RPBE)", "signs": "agree"}, "clean": {"rev-vdW-DF2": 2.73, "r²SCAN+rVV10": 2.93, "optB88-vdW": 2.64, "RPBE": 3.55}}, "rise_from_the_clean_face_eV": {"rev-vdW-DF2": -0.24, "r²SCAN+rVV10": -0.19, "optB88-vdW": -0.41, "RPBE": -0.31, "range": "0.22 eV, 77% of their mean size (0.22 eV without RPBE)", "signs": "agree"}, "in_rev-vdW-DF2": {"bonded": "C to 1 Si (×2)", "bonded_on_the_clean_face": "C to 1 Si (×2)", "bonds_to_the_slab_Å": {"C1–Si(l)": [1.89], "C5–Si(l)": [1.92]}, "own_bonds_Å": {"C1–H2": 1.09, "C1–C3": 1.35, "C3–H4": 1.1, "C3–C5": 1.51, "C5–H6": 1.1, "C5–H7": 1.1}, "bader_charge_e": -1.26, "bader_charges_e": {"C1": -0.7, "H2": 0.03, "C3": -0.03, "H4": 0.03, "C5": -0.64, "H6": 0.03, "H7": 0.03}, "work_function_eV": {"the_layer_alone": 4.77, "with_it": 4.21}, "structure_Å": "C1 0.00 0.00 4.50; H2 0.88 -0.52 4.89; C3 -0.89 0.52 5.36; H4 -0.72 0.42 6.44; C5 -2.15 1.25 4.97; H6 -3.03 0.75 5.41; H7 -2.15 2.27 5.41; Si(l) -0.29 0.17 2.64; Si(l) -2.31 1.34 3.07"}, "doubts": ["Some of these results are doubtful; see the notes after them."], "notes_on_the_results": {"doubts": ["CH2CHCH* moves an atom of the slab or the layer by 1.4 Å, so it doesn't simply lie on the face as that was cut."]}, "run_times": ["a search for a fragment's layers with the learned potential PET-MAD (129 atoms): 3,088 s on 16 vCPUs (AMD EPYC).", "anneals by molecular dynamics, and relaxations with a learned potential, and not DFT (126 atoms): 99 s on one shared H100.", "relaxations with a learned potential, and not DFT, 2 runs (126 to 133 atoms): 1 to 22 s each on one shared H100.", "rev-vdW-DF2 relaxation of a slab in our DFT code, 4 runs (126 to 133 atoms): 78 to 221 s each on 16 vCPUs (AMD EPYC, Intel Xeon).", "rev-vdW-DF2 single point on a slab in our DFT code, with a search for lower electronic states, 4 runs (126 to 133 atoms): 62 to 542 s each on 16 vCPUs (AMD EPYC, Intel Xeon).", "a search for a fragment's poses with the learned potential PET-MAD (133 atoms): 1,029 s on 16 vCPUs (AMD EPYC).", "r²SCAN+rVV10 single point on a slab in our DFT code, with a search for lower electronic states, 2 runs (126 to 133 atoms): 214 to 443 s each on 16 vCPUs (AMD EPYC, Intel Xeon).", "optB88-vdW single point on a slab in our DFT code, with a search for lower electronic states, 2 runs (126 to 133 atoms): 89 to 143 s each on 16 vCPUs (AMD EPYC, Intel Xeon).", "RPBE single point on a slab in our DFT code, with a search for lower electronic states, 2 runs (126 to 133 atoms): 53 to 61 s each on 16 vCPUs (AMD EPYC).", "rev-vdW-DF2 force constants of an adsorbate by finite differences in our DFT code, 2 runs (133 atoms): 303 to 961 s each on 16 vCPUs (AMD EPYC, Intel Xeon)."]}